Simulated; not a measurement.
{"formula": "Sr6As2PI3", "space_group": "C2/m", "property": "orbital make-up of the electronic states", "method": {"name": "r²SCAN+rVV10, with Löwdin's projections of the states", "program": "our DFT code", "known_error": "In our tests on 61 crystals, our DFT code and VASP agreed within 0.05 eV on a centre and 1 point on a share nine times in ten, but another choice of orbitals often changes a share by 10 to 60% of itself, and typically moves a centre by 0.1 eV, or by 0.3 for an early metal's d and 0.7 for a metal's p."}, "notes": ["Our DFT code projects the states on free atoms' orbitals, made orthogonal by Löwdin's method, and our own script averages over energy, so counts and shares are approximate.", "A shell's centre is the mean energy of the middle 80% of its filled states, over all its element's atoms, and its marks are the means around their 10% and 90% points. Its count includes its share of the bonds, so a formally empty shell has one too.", "Energies are from the valence-band top, and states are counted down to −17 eV. A shell may have gaps between its marks, so its centre is a mean and needn't be a level. Weight in a distant band can pull a mark far out, and the centre too.", "The shares of the highest filled and the lowest empty state are means over any states that are degenerate with them. Those within 0.3 eV can differ, since a flatter band nearby can outweigh that state.", "The rest of the states lies in shells that aren't named, such as most elements' outer s, or in no orbital, as between the atoms. Most metals' empty p shells aren't projected on, so their neighbours' counts and shares take in part of that weight.", "The empty d shell of Sr is projected on for the shares, and not for the counts.", "The d shell of Sr is wide enough to take in part of the neighbours' states, so its weight in the filled states can be too high.", "These states are calculated without spin–orbit coupling, which would split I 5p.", "The remaining notes are on the crystal's structure and ground state.", "The gap in r²SCAN+rVV10 is typically 20 to 30% too narrow, by our tests."], "structure": {"cell": {"a": 7.9, "b": 13.683, "c": 8.2, "beta": 108.73}, "sites": [["Sr", "4i", 0.2626, 0, 0.8014], ["Sr", "8j", 0.2306, 0.1644, 0.1985], ["As", "4g", 0, 0.3333, 0], ["P", "2a", 0, 0, 0], ["I", "2d", 0, 0.5, 0.5], ["I", "4h", 0, 0.1671, 0.5]], "relaxed_in": "r²SCAN+rVV10", "starting_structure": "a calculated one from the Alexandria database"}, "values": {"filled_shells": {"As 4s": {"electrons_per_atom": 1.8, "centre_eV": -8.63, "lower_mark_eV": -8.7, "upper_mark_eV": -8.5}, "As 4p": {"electrons_per_atom": 5.0, "centre_eV": -0.51, "lower_mark_eV": -1.2, "upper_mark_eV": -0.1}, "P 3p": {"electrons_per_atom": 5.0, "centre_eV": -0.62, "lower_mark_eV": -1.2, "upper_mark_eV": -0.2}, "I 5p": {"electrons_per_atom": 5.7, "centre_eV": -3.7, "lower_mark_eV": -4.3, "upper_mark_eV": -3.1}}, "shares_within_0.3_eV_of_the_valence_band_top_percent": {"As 4p": 53, "Sr 4d": 25, "P 3p": 18, "I 5p": 1, "the rest": 2}, "shares_within_0.3_eV_of_the_conduction_band_bottom_percent": {"Sr 4d": 93, "As 4p": 1, "I 5p": 1, "the rest": 5}, "shares_of_the_highest_filled_state_percent": {"As 4p": 49, "Sr 4d": 26, "P 3p": 19, "I 5p": 4, "the rest": 1}, "shares_of_the_lowest_empty_state_percent": {"Sr 4d": 95, "the rest": 5}}, "ground_state": {"method": "r²SCAN+rVV10", "program": "our DFT code", "energy_above_hull_meV_per_atom": 0, "magnetic_order": "none"}, "run_times": {"this_property": ["Our DFT code, r²SCAN+rVV10 single point with density of states, 2 runs (12 atoms, 4×4×4 k-mesh, 567-point k-mesh for the density of states): 76 to 82 s each on 16 vCPUs (Intel Xeon).", "Of these, the runs added for the analysis of the shells (methods run: r²SCAN+rVV10) used 20 vCPU-minutes.", "Of these, the runs added for the analysis of the band edges (methods run: r²SCAN+rVV10) used 22 vCPU-minutes.", "A calculation may also rest on runs that weren't added for it."]}}